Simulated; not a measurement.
{"formula": "BaPt(PO4)2", "space_group": "C2/m", "property": "orbital make-up of the electronic states", "method": {"name": "r²SCAN, with Löwdin's projections of the states", "program": "our DFT code", "known_error": "In our tests on 61 crystals, our DFT code and VASP agreed within 0.05 eV on a centre and 1 point on a share nine times in ten, but another choice of orbitals often changes a share by 10 to 60% of itself, and typically moves a centre by 0.1 eV, or by 0.3 for an early metal's d and 0.7 for a metal's p."}, "notes": ["Our DFT code projects the states on free atoms' orbitals, made orthogonal by Löwdin's method, and our own script averages over energy, so counts and shares are approximate.", "A shell's centre is the mean energy of the middle 80% of its filled states, over all its element's atoms, and its marks are the means around their 10% and 90% points. Its count includes its share of the bonds, so a formally empty shell has one too.", "What a shell has below the lowest energy that is counted, as in the 2s bands of N, O and F, is left out, so its count can be short.", "Energies are from the valence-band top, and states are counted down to −12 eV, or −17 for Ba 5p. A shell may have gaps between its marks, so its centre is a mean and needn't be a level. Weight in a distant band can pull a mark far out, and the centre too.", "The shares of the highest filled and the lowest empty state are means over any states that are degenerate with them. Those within 0.3 eV can differ, since a flatter band nearby can outweigh that state.", "The rest of the states lies in shells that aren't named, such as most elements' outer s, or in no orbital, as between the atoms. Most metals' empty p shells aren't projected on, so their neighbours' counts and shares take in part of that weight.", "The empty d shell of Ba is projected on for the shares, and not for the counts.", "The d shell of Ba is wide enough to take in part of the neighbours' states, so its weight in the filled states can be too high.", "These states are calculated without spin–orbit coupling, which would split Ba 5p and Pt 5d.", "The remaining notes are on the crystal's structure and ground state.", "In our tests on compounds of Rh, Ir, Pd, Pt or Au with oxygen or a halogen, the gap in r²SCAN was typically 30 to 50% narrower than HSE06's, which may itself be too wide."], "structure": {"cell": {"a": 8, "b": 5.206, "c": 7.832, "beta": 95.35}, "sites": [["Ba", "2a", 0, 0, 0], ["Pt", "2c", 0, 0, 0.5], ["P", "4i", 0.3742, 0, 0.6984], ["O", "4i", 0.2476, 0, 0.5405], ["O", "4i", 0.3147, 0, 0.8761], ["O", "8j", 0.0109, 0.2572, 0.311]], "relaxed_in": "r²SCAN", "starting_structure": "a calculated one, made by putting other elements into a structure from the Materials Project or the Crystallography Open Database and relaxing it with the learned potential PET-OMat"}, "values": {"filled_shells": {"Ba 5p": {"electrons_per_atom": 6.0, "centre_eV": -11.05, "lower_mark_eV": -11.2, "upper_mark_eV": -9.8}, "Pt 5d": {"electrons_per_atom": 7.6, "centre_eV": -3.88, "lower_mark_eV": -8.1, "upper_mark_eV": -0.6}, "P 3p": {"electrons_per_atom": 1.1, "centre_eV": -5.86, "lower_mark_eV": -8.2, "upper_mark_eV": -2.9}, "O 2p": {"electrons_per_atom": 5.0, "centre_eV": -3.78, "lower_mark_eV": -7.8, "upper_mark_eV": -1.2}}, "shares_within_0.3_eV_of_the_valence_band_top_percent": {"O 2p": 67, "Pt 5d": 31, "the rest": 2}, "shares_within_0.3_eV_of_the_conduction_band_bottom_percent": {"Pt 5d": 50, "O 2p": 33, "P 3p": 3, "Ba 5d": 1, "the rest": 13}, "shares_of_the_highest_filled_state_percent": {"O 2p": 67, "Pt 5d": 30, "the rest": 2}, "shares_of_the_lowest_empty_state_percent": {"Pt 5d": 50, "O 2p": 30, "P 3p": 4, "Ba 5d": 2, "the rest": 14}}, "ground_state": {"method": "r²SCAN", "program": "our DFT code", "energy_above_hull_meV_per_atom": 0, "magnetic_order": "none"}, "notes_on_the_results": {"notes": ["The highest energy at which Ba 5p holds most of the states is −10.94 eV, and the next band begins 0.85 eV above that."]}, "run_times": {"this_property": ["Our DFT code, r²SCAN single point with density of states, 2 runs (12 atoms, 144 k-points, 1,183-point k-mesh for the density of states): 17 to 21 s each on 16 vCPUs (AMD EPYC).", "Of these, the runs added for the analysis of the shells (methods run: r²SCAN) used 5.6 vCPU-minutes.", "Of these, the runs added for the analysis of the band edges (methods run: r²SCAN) used 4.5 vCPU-minutes.", "A calculation may also rest on runs that weren't added for it."]}}